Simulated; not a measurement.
{"formula": "Zr2Mn4Ga3C3", "space_group": "C2/c", "property": "Bader charges", "method": {"name": "r²SCAN, with Bader's analysis of the density", "program": "our DFT code", "known_error": "In our tests on over 100 crystals, our DFT code's and VASP's mean charges of an element differed by 0.01 e in the median, and by about 0.3 e at most, in perchlorates, where our DFT code's match a calculation with all the electrons."}, "notes": ["A Bader charge is not an oxidation state: in a salt it's usually smaller, and in an alloy it also counts how the atoms share the space.", "Our own script averages the atoms' charges, and gives any maximum of the density on a bond between two like atoms of a non-metal or metalloid to those atoms.", "Electrons between the atoms, as in an electride, count as an atom's unless the density has a maximum there.", "The remaining notes are on the crystal's structure and ground state.", "r²SCAN can give a metal moments that are too large, or that the real one lacks, and can choose the wrong order."], "values": {"mean_charges_e": {"Zr": 1.69, "Mn": 0.74, "Ga": -0.52, "C": -1.59}, "mean_basin_volumes_Å3": {"Zr": 13.5, "Mn": 10.3, "Ga": 17.2, "C": 10.7}}, "structure": {"cell": {"a": 9.064, "b": 5.243, "c": 13.119, "beta": 103.17}, "sites": [["Zr", "8f", 0.0446, 0.0856, 0.8876], ["Mn", "8f", 0.1079, 0.411, 0.0773], ["Mn", "8f", 0.2238, 0.4152, 0.422], ["Ga", "4e", 0, 0.4339, 0.25], ["Ga", "8f", 0.2421, 0.1564, 0.2498], ["C", "4c", 0.25, 0.25, 0], ["C", "8f", 0.0871, 0.2548, 0.501]], "relaxed_in": "r²SCAN", "starting_structure": "a calculated one from the Open Quantum Materials Database"}, "ground_state": {"method": "r²SCAN", "program": "our DFT code", "energy_above_hull_meV_per_atom": 40, "magnetic_order": "antiferromagnetic"}, "notes_on_the_results": {"notes": ["The remaining notes are on the crystal's structure and ground state.", "Against the structure on which the magnetic orders were first compared, the lowest one's relaxation shifts atoms by up to 0.05 Å."]}, "run_times": {"this_property": ["Our DFT code, r²SCAN single point with Bader charges (48 atoms, 144 k-points, spin-polarised): 2.7 min on 16 vCPUs (AMD EPYC)."]}}